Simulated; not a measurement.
{"formula": "Sr4MnN4", "space_group": "Pnma", "property": "orbital make-up of the electronic states", "method": {"name": "r²SCAN, with Löwdin's projections of the states", "program": "our DFT code", "known_error": "In our tests on 61 crystals, our DFT code and VASP agreed within 0.05 eV on a centre and 1 point on a share nine times in ten, but another choice of orbitals often changes a share by 10 to 60% of itself, and typically moves a centre by 0.1 eV, or by 0.3 for an early metal's d and 0.7 for a metal's p."}, "notes": ["Our DFT code projects the states on free atoms' orbitals, made orthogonal by Löwdin's method, and our own script averages over energy, so counts and shares are approximate.", "A shell's centre is the mean energy of the middle 80% of its filled states, over all its element's atoms, and its marks are the means around their 10% and 90% points. Its count includes its share of the bonds, so a formally empty shell has one too.", "What a shell has below the lowest energy that is counted, as in the 2s bands of N, O and F, is left out, so its count can be short.", "Energies are from the valence-band top, and states are counted down to −12 eV. A shell may have gaps between its marks, so its centre is a mean and needn't be a level. Weight in a distant band can pull a mark far out, and the centre too.", "The shares of the highest filled and the lowest empty state are means over any states that are degenerate with them. Those within 0.3 eV can differ, since a flatter band nearby can outweigh that state.", "The rest of the states lies in shells that aren't named, such as most elements' outer s, or in no orbital, as between the atoms. Most metals' empty p shells aren't projected on, so their neighbours' counts and shares take in part of that weight.", "The empty d shell of Sr is projected on for the shares, and not for the counts.", "The d shell of Sr is wide enough to take in part of the neighbours' states, so its weight in the filled states can be too high.", "The remaining notes are on the crystal's structure and ground state.", "r²SCAN can choose the wrong magnetic order, or give one to a crystal that really has none."], "caution": "The crystal's structure or ground state is in some doubt; see the notes after the results.", "values": {"filled_shells": {"Mn 3d": {"electrons_per_atom": 5.3, "centre_eV": -3.14, "lower_mark_eV": -4.7, "upper_mark_eV": -0.6}, "N 2p": {"electrons_per_atom": 4.5, "centre_eV": -2.4, "lower_mark_eV": -4.3, "upper_mark_eV": -0.5}}, "shares_within_0.3_eV_of_the_valence_band_top_percent": {"N 2p": 51, "Mn 3d": 34, "Sr 4d": 12, "the rest": 4}, "shares_within_0.3_eV_of_the_conduction_band_bottom_percent": {"Mn 3d": 54, "N 2p": 32, "Sr 4d": 11, "the rest": 3}, "shares_of_the_highest_filled_state_percent": {"Mn 3d": 45, "N 2p": 43, "Sr 4d": 9, "the rest": 3}, "shares_of_the_lowest_empty_state_percent": {"Mn 3d": 55, "N 2p": 28, "Sr 4d": 13, "the rest": 3}}, "structure": {"cell": {"a": 11.647, "b": 5.239, "c": 11.47}, "sites": [["Sr", "4c", 0.0558, 0.25, 0.1118], ["Sr", "4c", 0.2292, 0.25, 0.4763], ["Sr", "4c", 0.3614, 0.25, 0.1627], ["Sr", "4c", 0.4082, 0.25, 0.8196], ["Mn", "4c", 0.1349, 0.25, 0.8524], ["N", "4c", 0.0687, 0.25, 0.335], ["N", "4c", 0.1812, 0.25, 0.7133], ["N", "4c", 0.2328, 0.25, 0.9722], ["N", "4c", 0.4968, 0.25, 0.609]], "relaxed_in": "r²SCAN", "starting_structure": "a calculated one from the Materials Project"}, "ground_state": {"method": "r²SCAN", "program": "our DFT code", "energy_above_hull_meV_per_atom": 46, "magnetic_order": "antiferromagnetic"}, "notes_on_the_results": {"notes": ["The remaining notes are on the crystal's structure and ground state.", "Learned potentials relaxed some other structures of this formula and put them higher, and DFT didn't calculate them, so one may still be lower.", "Without a U, the gap in r²SCAN of a compound with moments on an open d shell can be several times too narrow."]}, "run_times": {"this_property": ["Our DFT code, r²SCAN single point with density of states, 2 runs (72 atoms, 3×3×3 k-mesh, 150-point k-mesh for the density of states, spin-polarised): 8.1 to 11 min each on 16 vCPUs (AMD EPYC).", "Of these, the runs added for the analysis of the shells (methods run: r²SCAN) used 3.0 vCPU-hours.", "Of these, the runs added for the analysis of the band edges (methods run: r²SCAN) used 2.2 vCPU-hours.", "A calculation may also rest on runs that weren't added for it."]}}